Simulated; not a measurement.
{"formula": "La4SnPSe2", "space_group": "P2/m", "property": "plasma frequency and Fermi velocity", "method": {"name": "r²SCAN+rVV10", "program": "The DFT code and BoltzTraP2 26.3.1", "known_error": "In our tests on 28 metals, its plasma frequencies missed the measured ones by 13% in the median and were mostly too high, most of all in the magnets Fe and FeSn, at 1.7 and 2.6 times the measured."}, "notes": ["BoltzTraP2 interpolated the bands from 1744 irreducible k-points. The sums over the Fermi surface are at 300 K, without spin–orbit coupling. The plasma frequency is Drude's, unscreened. All electrons are taken to have one mean free path λ, which isn't calculated. Correlations that make electrons heavier are left out."], "values": {"plasma_frequency_eV": 3.06, "rms_fermi_velocity_1e5_m_per_s": 5.91, "resistivity_times_mean_free_path_1e-16_ohm_m2": 31.1, "lowest_plasma_frequency_eV": 3.02, "highest_plasma_frequency_eV": 3.13, "resistivity_times_mean_free_path_along_best_axis_1e-16_ohm_m2": 30.7, "resistivity_times_mean_free_path_along_worst_axis_1e-16_ohm_m2": 31.5}, "structure": {"cell": {"a": 7.598, "b": 4.398, "c": 7.619, "beta": 109.51}, "sites": [["La", "2m", 0.2406, 0, 0.7382], ["La", "2n", 0.2489, 0.5, 0.2587], ["Sn", "1a", 0, 0, 0], ["P", "1f", 0, 0.5, 0.5], ["Se", "1e", 0.5, 0.5, 0], ["Se", "1g", 0.5, 0, 0.5]], "relaxed_in": "r²SCAN+rVV10", "starting_structure": "a calculated one from the Alexandria database"}, "ground_state": {"method": "r²SCAN+rVV10", "program": "dft", "energy_above_hull_meV_per_atom": 44, "magnetic_order": "none"}, "notes_on_the_results": {"notes": ["The plasma frequency is 3.13 eV at 8° from [10−1] and 3.02 across that direction, with a root mean square of 3.06. On their own k-mesh, these sums have 0.31 states per eV and atom at the Fermi level.", "The resistivity times λ is 30.7 × 10⁻¹⁶ Ω m² along b, 31.3 at 14° from the normal to the bc plane and 31.5 at 14° from c, with a harmonic mean of 31.1."]}, "run_times": {"this_property": ["r²SCAN+rVV10 single point with band energies, 7 runs (8 atoms, 200 k-points): from 12 s (bands at 100 k-points) to 50 s (bands at 1,744 k-points) on 16 vCPUs (AMD EPYC), summing to 2.5 min.", "BoltzTraP2, band interpolation and Boltzmann transport, 4 runs (8 atoms, 3 bands): from 2 s (241 irreducible k-points) to 14 s (1,744 irreducible k-points) on 4 vCPUs (AMD EPYC), summing to 23 s.", "Together these used 42 vCPU-minutes."]}}